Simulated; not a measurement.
{"formula": "Ni2IrPt", "space_group": "P4/mmm", "property": "magnetic ground state among collinear orders", "method": {"name": "r²SCAN", "program": "dft", "known_error": "On metals of V to Ni other than oxides and halides in our tests, it told rightly whether a magnet has a net moment or is an antiferromagnet in 82 of 96, made strong magnets' net moments 14% too large on average, and gave moments to 13 of 22 that have no magnetic order. Its competing phases and elements may have used any of our builds. Put on one zero, their energies agreed within 0.13 meV per atom in nine of ten, but about one magnetic run in fifty ended in another state."}, "notes": ["The moments are spins alone, and a site's is that within a sphere whose radius is about 0.4 of its atom's shortest bond.", "The values with spin–orbit coupling rest on a further run, with no atom moved and the spins started along c. All the others leave it out.", "Plain r²SCAN's moments in the antiferromagnetic metals that we tested were about right where the measured ones are large, but 1 to 2 μB too high where those are about 2 μB or less. Plain r²SCAN also gives moments, small or large, to many metals that have no magnetic order."], "caution": "Some of these results are doubtful; see the notes after them.", "structure": {"cell": {"a": 2.681, "c": 7.116}, "sites": [["Ni", "2g", 0, 0, 0.2437], ["Ir", "1c", 0.5, 0.5, 0], ["Pt", "1d", 0.5, 0.5, 0.5]], "relaxed_in": "r²SCAN", "starting_structure": "a calculated one from the Alexandria database"}, "values": {"magnetic_order": "antiferromagnetic", "kind_of_order_is_decided_in_this_method": true, "net_moment_μB_per_formula_unit": 0.0, "site_moments_μB": {"Ni": [0.81, -0.81]}, "with_spin_orbit": {"sizes_of_spin_moments_μB": {"Ni": 0.75}}, "without_it_on_the_same_k_points": {"sizes_of_spin_moments_μB": {"Ni": 0.81}}, "list_of_orders": [{"order": "the ground state's order (spins opposed in all of the Ni–Ni pairs at 2.67 Å, all at 3.45 Å and all at 3.66 Å)", "energy_meV_per_magnetic_atom": -33}, {"order": "spins opposed in none of the Ni–Ni pairs at 2.67 Å, all at 3.45 Å and all at 3.66 Å", "energy_meV_per_magnetic_atom": -13.7}, {"order": "spins opposed in half of the Ni–Ni pairs at 2.67 Å, none at 3.45 Å and none at 3.66 Å (0.6 μB on Ni)", "energy_meV_per_magnetic_atom": -10.6}, {"order": "spins opposed in all of the Ni–Ni pairs at 2.67 Å, all at 3.45 Å and none at 3.66 Å (0.5 μB on Ni)", "energy_meV_per_magnetic_atom": -5.7}, {"order": "parallel spins (0.3 μB on Ni and 0.3 μB on Ir)", "energy_meV_per_magnetic_atom": 0}]}, "ground_state": {"method": "r²SCAN", "program": "dft", "energy_above_hull_meV_per_atom": 36}, "notes_on_the_results": {"notes": ["By their coarse meshes of k-points, the list's energies can be several meV off.", "Spins are opposed in all of the Ni–Ni pairs at 2.68 Å and in all at 3.47 Å. The spins form alternating (112) layers, 1.7 Å apart.", "This is the lowest state found from 14 collinear starts. The list's distances and energies, per Ni, are from rougher runs with fewer k-points, on the structure relaxed from parallel spins. With the two compared states relaxed and with the full k-points, this state lies 34 meV per Ni below parallel spins. The list leaves out further states, from −1.5 up."]}}